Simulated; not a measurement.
{"reaction": "[TeO(OH)₅]⁻ + C₂H₂O₄ ⇌ [TeO(C₂O₄)(OH)₃]⁻ + 2 H₂O", "what": "Exchange of hydroxide, oxide or water for C₂H₂O₄, to give Te(VI) with 1 × oxalate, at a net charge of −1", "ligand": {"name": "oxalate", "as_a_neutral_molecule": "C₂H₂O₄", "SMILES_without_its_movable_protons,_and_with_its_donors_numbered": "[O-:1]C(=[O:2])C([O-:3])=[O:4]"}, "about": "An equilibrium in water at 25 °C and infinite dilution, of the sort that decides what wet etches, cleans and polishes dissolve and keep in solution. A complex here has one central atom, and is given in its lowest form found, with whatever number of bound waters that has. Ions and ligands are crossed to fill series, so many of these species would really precipitate, polymerise or react further, or form too slowly to be seen, and none of that is considered.", "series": ["Exchange of hydroxide, oxide or water for C₂H₂O₄, to give M(VI) with 1 × oxalate, at a net charge of −1", "Exchange of hydroxide, oxide or water for L, with a charge of 0, to give Te(VI) with 1 × L, at a net charge of −1", "Exchange of hydroxide, oxide or water for C₂H₂O₄, to give Te(VI) with n × oxalate, at a net charge of −1", "Exchange of hydroxide, oxide or water for C₂H₂O₄, to give Te(VI) with 1 × oxalate, at a net charge of q"], "method": {"solvent": "There are two models of the water, both inside a continuum. The fuller one gives each solute 12 explicit outer waters, beyond any that are bound to its centre. The other has no outer waters. The continuum has no hydrogen bonds, and hydrates small or highly charged ions too weakly, so without outer waters a reaction that neutralises charge is often too favourable by many powers of ten.", "structures": "The learned potential OrbMol-v2, with a cheap continuum and corrections from DFT, searched the number of bound waters, the donors, the protons' places, the shape and the conformation. The lowest forms were then relaxed in B3LYP-D4 by PySCF, in C-PCM water with SMD's radii, with def2-SVP on H to F, def2-TZVP on heavier atoms (less the main groups' f functions), and diffuse functions on N, chalcogens and halogens. They were ranked by their free energy in ωB97M-V, the main method, less 8 kJ/mol for each bound water, which is our estimate of its gain from outer waters. The lowest was given outer waters, as were any close second and any likely form with one or two more bound waters, which may last only among outer ones. The lowest of those was then taken, by that method and the potential's vibrations, or by DFT's own where those were in doubt. It's used in every method. The model with no outer waters uses the form from which that cluster was begun, which needn't be its own lowest. Except under its clusters, a species is described below as it is with no outer waters.", "outer_waters": "The learned potential searched about 250 arrangements of the outer waters on that form, and B3LYP-D4 relaxed the whole of the likeliest cluster in which the solute keeps its protons and ligands. Its vibrations are from one-sided differences of DFT's forces, less the potential's estimate of their anharmonic error. A solute X has the chemical potential of X(H₂O)₁₂, less that of (H₂O)₁₂ at a twelfth of the liquid's concentration. One minimum so stands for the liquid's many arrangements. Bound waters may come off as it relaxes, which leaves more than 12 outer ones, and those further ones are subtracted at water's own chemical potential. The solute's conformation isn't searched again among the waters, so it may keep an inner hydrogen bond that they would really open. A free ligand, or an ion with only water's ligands, usually has the mean of two or three independent searches. Any CCSD(T) value with outer waters is ωB97M-V's, plus what CCSD(T) changes in the reaction without them, in which each proton is for this counted as H₃O⁺ less H₂O. There is none if a species has another form among the waters.", "free_energies": "All methods share the terms for nuclear motion: a rigid rotor with B3LYP-D4's unscaled harmonic vibrations, from differences of its forces, with Grimme's free-rotor entropy for modes under about 100 cm⁻¹. Small imaginary wavenumbers, which waters' nearly free turns often give, count as real. The terms include the spin's multiplicity and the symmetry number, which for a complex and its clusters is that of its donors on the nearest ideal polyhedron, halved if it's chiral and its ligand isn't. A linear complex has the whole molecule's, if that is larger. Other forms, conformers and orbital degeneracy aren't counted. Solutes are at 1 mol/L, and water is the pure liquid.", "energies": "Final energies are single points by PySCF, in the def2-TZVPD basis with density fitting, in SMD's continuum of water at 25 °C, with SMD18's radii for Br and I and at least 2 Å for each metal. Elements past Kr have def2's scalar-relativistic core potentials, and there is no other relativity, no spin–orbit coupling and no counterpoise correction. The second continuum is C-PCM, with 1.2 times the van der Waals radii (1.32 Å for H, and at least 2.4 Å for metals) and no surface tensions. The values in a vacuum are on the same structures. There most ions with two or more negative charges don't bind their last electrons, which only the basis holds in. CCSD(T) is a composite estimate of its basis limit in a vacuum, with ωB97M-V's solvation energy added: Hartree–Fock in quadruple zeta, MP2's correlation extrapolated from triple and quadruple zeta (both by PySCF), and Psi4's DLPNO-CCSD(T) less its local MP2 in triple zeta, with its normal cut-offs, but for a tight one on pairs and looser ones on triples. The bases are jun-cc-pV(n+d)Z for H, B to F and Al to Cl, cc-pwCVnZ for the d block, and aug-cc-pwCVnZ less its highest diffuse shell for the heavier p block, with core potentials from Cu on. The d block's outer cores and the heavier p block's d shells are correlated, and other cores are frozen. On 14 small reactions of ours, the local approximation was 0.014 eV (0.6% of their mean size) from canonical CCSD(T) on average, and at most 0.04 eV (3%), and bound every complex a little too weakly.", "water": "With outer waters, a water molecule's chemical potential is the step from (H₂O)₁₂ to (H₂O)₁₃, by the means of about 16 searches of each. Without them, it's that of one molecule in the continuum, at 55.34 mol/L.", "properties": "Charges, spins and Wiberg's bond orders are of ωB97M-V's orbitals in SMD, in intrinsic atomic orbitals that are built on the free atoms' Hartree–Fock orbitals. The frontier levels are that calculation's too, where the lowest empty one is often a diffuse state, and the dipole is about the centre of mass.", "tests": "Of 464 species that were searched again with twice the starts, 13 came out over 14 kJ/mol lower with outer waters, which is 2.5 powers of ten in a constant, and 13 as much higher. The largest fall was 25 kJ/mol. Of 925 searches of outer waters on ions that had several, 1 ended over 25 kJ/mol above their middle one, or the lower of two. Such a stray is left out, but wouldn't be noticed in a complex with a ligand, which nearly always has only one. In 189 reactions with no outer waters, ωB97M-V/def2-QZVPPD was 2.9 kJ/mol from the main method on average (4.2% of their free energies' mean size). In 189 reactions with no outer waters, ωB97M-V by Psi4 was 0.9 kJ/mol from the main method on average (1.3% of their free energies' mean size).", "runs": "The runs below include those on rival forms, whose warnings needn't apply to the forms that are used."}, "results": [{"model": "with 12 outer waters", "equation": "[TeO(OH)₅]⁻ + C₂H₂O₄ ⇌ [TeO(C₂O₄)(OH)₃]⁻ + 2 H₂O", "known_error": "We found too few measured constants of this sort to check it. As a rough guide, this is the check of our binding constants. Against 553 binding constants that were measured, or follow from measured constants, ωB97M-V's values with 12 outer waters were 2.5 powers of ten off on average (50% of their mean size), with a mean error of +1.8.", "scatter": "Independent searches of one solute's outer waters scatter by about 6 kJ/mol, which here is a standard deviation of about 1.3 in the value.", "log₁₀ K of exchange": {"ωB97M-V": 1.8, "PBE0-D3(BJ)": 3.7, "r²SCAN-D4": 1.9, "CCSD(T)": 2.6}, "agreement": "The 4 methods agree in sign, and span 1.9, or 106% of ωB97M-V's value. They share the structures and the model of the water, whose errors aren't in that spread."}, {"model": "with no outer waters", "equation": "[TeO(OH)₅]⁻ + C₂H₂O₄ ⇌ [TeO(C₂O₄)(OH)₃]⁻ + 2 H₂O", "known_error": "We found too few measured constants of this sort to check it. As a rough guide, this is the check of our binding constants. Against 553 binding constants that were measured, or follow from measured constants, ωB97M-V's values with no outer waters were 9.3 powers of ten off on average (185% of their mean size), with a mean error of +9.3.", "log₁₀ K of exchange": {"ωB97M-V": 6.1, "PBE0-D3(BJ)": 6.6, "r²SCAN-D4": 6.6, "LC-ωPBE-D3(BJ)": 6.4, "CCSD(T)": 7.0}, "agreement": "The 5 methods agree in sign, and span 0.9, or 15% of ωB97M-V's value. They share the structures and the model of the water, whose errors aren't in that spread.", "in_another_continuum": {"ωB97M-V in C-PCM": 7.2}}], "free_energy's_parts_kJ_per_mol": {"ωB97M-V energy in a vacuum": -78.0, "ωB97M-V SMD solvation": 59.9, "B3LYP-D4 nuclear motion, with spin and symmetry": -16.8, "total with no outer waters": -34.8, "ωB97M-V change to the model with outer waters": 24.8, "total with 12 outer waters": -10.0}, "species": [{"species": "[TeO(OH)₅]⁻", "spin": "singlet", "coordination_number": 6, "shape": "octahedral", "opposite_each_other": ["O and OH", "OH and OH", "OH and OH"], "bonds_to_the_centre": [{"donor": "O", "B3LYP-D4_lengths_Å": [1.851], "ωB97M-V_bond_orders": [0.93]}, {"donor": "OH", "B3LYP-D4_lengths_Å": [1.999, 1.999, 2.008, 2.012, 2.021], "ωB97M-V_bond_orders": [0.56, 0.56, 0.55, 0.54, 0.54]}], "ωB97M-V_charges_e": {"Te": 2.78, "OH, on average": -0.52, "O": -1.17}, "most_positive_proton": {"on": "O", "ωB97M-V_charge_e": 0.404, "B3LYP-D4_bond_length_Å": 0.974}, "ωB97M-V_levels_eV": {"highest filled": -10.301, "lowest empty": -0.011}, "ωB97M-V_dipole_D": 10.99, "ωB97M-V_SMD_solvation_energy_kJ_per_mol": -340.0, "CCSD_T1_diagnostic": 0.016, "B3LYP-D4_zero_point_energy_kJ_per_mol": 181.6, "symmetry_number": 4, "searched": {"relaxations by the learned potential": 264, "constitutions ranked by DFT": 10, "forms that DFT began to relax": 6}, "its_clusters_with_outer_waters": [{"hydrogen_bonds_given_to_the_outer_waters": 5, "hydrogen_bonds_taken_from_them": 8, "ωB97M-V_charge_on_them_e": -0.22, "B3LYP-D4_bonds_to_the_centre_Å": {"O": [1.887], "OH": [1.968, 1.979, 1.999, 2.007, 2.013]}, "ωB97M-V_chemical_potential_less_that_with_no_outer_waters_kJ_per_mol": -8.5}, {"hydrogen_bonds_given_to_the_outer_waters": 5, "hydrogen_bonds_taken_from_them": 8, "ωB97M-V_charge_on_them_e": -0.25, "B3LYP-D4_bonds_to_the_centre_Å": {"O": [1.888], "OH": [1.976, 1.988, 1.989, 1.99, 2.001]}, "ωB97M-V_chemical_potential_less_that_with_no_outer_waters_kJ_per_mol": -16.5}, {"hydrogen_bonds_given_to_the_outer_waters": 4, "hydrogen_bonds_taken_from_them": 7, "ωB97M-V_charge_on_them_e": -0.25, "B3LYP-D4_bonds_to_the_centre_Å": {"O": [1.877], "OH": [1.972, 1.984, 1.988, 2.008, 2.011]}, "ωB97M-V_chemical_potential_less_that_with_no_outer_waters_kJ_per_mol": -9.2}]}, {"species": "C₂H₂O₄", "spin": "singlet", "the_ligands'_movable_protons_are_on": {"carboxyl O": 2}, "most_positive_proton": {"on": "O", "ωB97M-V_charge_e": 0.444, "B3LYP-D4_bond_length_Å": 0.978}, "ωB97M-V_most_negative_donor's_charge_e": -0.55, "ωB97M-V_levels_eV": {"highest filled": -10.83, "lowest empty": 0.26}, "ωB97M-V_dipole_D": 4.28, "ωB97M-V_SMD_solvation_energy_kJ_per_mol": -45.9, "CCSD_T1_diagnostic": 0.0162, "B3LYP-D4_zero_point_energy_kJ_per_mol": 126.8, "symmetry_number": 1, "searched": {"relaxations by the learned potential": 176, "constitutions ranked by DFT": 1, "forms that DFT began to relax": 4}, "its_clusters_with_outer_waters": [{"hydrogen_bonds_given_to_the_outer_waters": 2, "hydrogen_bonds_taken_from_them": 3, "ωB97M-V_charge_on_them_e": 0.19, "ωB97M-V_chemical_potential_less_that_with_no_outer_waters_kJ_per_mol": -1.9}, {"hydrogen_bonds_given_to_the_outer_waters": 2, "hydrogen_bonds_taken_from_them": 2, "ωB97M-V_charge_on_them_e": 0.16, "ωB97M-V_chemical_potential_less_that_with_no_outer_waters_kJ_per_mol": -6.9}, {"hydrogen_bonds_given_to_the_outer_waters": 2, "hydrogen_bonds_taken_from_them": 4, "ωB97M-V_charge_on_them_e": 0.23, "ωB97M-V_chemical_potential_less_that_with_no_outer_waters_kJ_per_mol": -8.8}]}, {"species": "[TeO(C₂O₄)(OH)₃]⁻", "spin": "singlet", "coordination_number": 6, "shape": "distorted octahedral", "opposite_each_other": ["O and carboxyl O of C₂O₄", "OH and OH", "OH and carboxyl O of C₂O₄"], "bonds_to_the_centre": [{"donor": "carboxyl O of C₂O₄", "B3LYP-D4_lengths_Å": [2.099, 2.119], "ωB97M-V_bond_orders": [0.41, 0.39]}, {"donor": "O", "B3LYP-D4_lengths_Å": [1.837], "ωB97M-V_bond_orders": [0.99]}, {"donor": "OH", "B3LYP-D4_lengths_Å": [1.96, 1.976, 1.984], "ωB97M-V_bond_orders": [0.62, 0.61, 0.6]}], "ωB97M-V_charges_e": {"Te": 2.78, "C₂O₄": -1.29, "O": -1.1, "OH, on average": -0.47}, "most_positive_proton": {"on": "O", "ωB97M-V_charge_e": 0.42, "B3LYP-D4_bond_length_Å": 0.976}, "ωB97M-V_levels_eV": {"highest filled": -10.585, "lowest empty": -0.659}, "ωB97M-V_dipole_D": 7.85, "ωB97M-V_SMD_solvation_energy_kJ_per_mol": -264.3, "CCSD_T1_diagnostic": 0.0175, "B3LYP-D4_zero_point_energy_kJ_per_mol": 182.2, "symmetry_number": 1, "searched": {"relaxations by the learned potential": 660, "constitutions ranked by DFT": 50, "forms that DFT began to relax": 9}, "other_forms": [{"form": "[Te(C₂O₄)(OH)₅]⁻", "spin": "singlet", "shape": "octahedral", "donors": {"carboxyl O of C₂O₄": 1, "OH": 5}, "free_energy_above_it_with_no_outer_waters_kJ_per_mol": {"ωB97M-V": 14.9, "PBE0-D3(BJ)": 13.5, "r²SCAN-D4": 12.3, "LC-ωPBE-D3(BJ)": 14.5}}], "B3LYP-D4_harmonic_wavenumbers_cm⁻¹": "76 80 145 159 178 203 211 233 244 250 265 268 278 283 302 353 481 541 552 570 581 601 760 783 840 894 1018 1027 1042 1246 1332 1747 1767 3714 3715 3720", "B3LYP-D4_atoms_Å": "Te 0.000 0.000 0.000; O -0.694 2.893 -2.845; C -0.257 2.117 -2.019; O -0.978 1.218 -1.403; C 1.246 2.128 -1.612; O 1.563 1.242 -0.709; O 2.027 2.911 -2.117; O 1.119 -0.897 1.149; O -1.769 -0.784 0.313; O -0.542 1.476 1.196; O 0.261 -1.121 -1.616; H -1.889 -1.550 -0.279; H -0.077 1.359 2.046; H 0.919 -1.809 -1.398", "forms_compared_with_outer_waters": {"about": "Each is from its own search, and as DFT left it. Their free energies are by ωB97M-V and the learned potential's vibrations, and are unsure by about 10 kJ/mol. ", "forms": [{"form": "[TeO(C₂O₄)(OH)₃]⁻", "spin": "singlet", "shape": "octahedral", "donors": {"carboxyl O of C₂O₄": 2, "O": 1, "OH": 3}, "free_energy_kJ_per_mol": 0}, {"form": "[Te(C₂O₄)(OH)₅]⁻", "spin": "singlet", "shape": "octahedral", "donors": {"carboxyl O of C₂O₄": 1, "OH": 5}, "free_energy_kJ_per_mol": 10}]}, "its_clusters_with_outer_waters": [{"hydrogen_bonds_given_to_the_outer_waters": 3, "hydrogen_bonds_taken_from_them": 6, "ωB97M-V_charge_on_them_e": -0.1, "B3LYP-D4_bonds_to_the_centre_Å": {"carboxyl O of C₂O₄": [2.099, 2.112], "O": [1.857], "OH": [1.94, 1.952, 1.961]}, "ωB97M-V_chemical_potential_less_that_with_no_outer_waters_kJ_per_mol": -10.6}], "the_first_cluster's_B3LYP-D4_atoms_Å": "Te 0.000 0.000 0.000; O -2.299 2.549 -2.272; C -1.439 1.932 -1.668; O -1.673 0.880 -0.942; C 0.055 2.372 -1.720; O 0.861 1.623 -1.015; O 0.405 3.336 -2.370; O 1.642 -0.554 0.667; O -1.257 -1.232 0.815; O -0.399 1.329 1.385; O 0.050 -1.000 -1.675; H -0.963 -2.195 0.680; H -0.396 0.898 2.301; H 0.931 -1.486 -1.788; O -0.283 0.357 3.835; H -0.882 -0.398 3.943; H 0.629 -0.028 3.787; O 2.208 -3.164 0.605; H 2.683 -3.298 1.456; H 1.989 -2.195 0.621; O 3.686 1.797 2.746; H 2.923 2.370 2.497; H 3.968 1.411 1.890; O 2.235 -0.532 3.284; H 2.808 0.272 3.290; H 1.945 -0.570 2.334; O 4.095 0.409 0.255; H 4.647 -0.314 0.591; H 3.161 0.084 0.372; O -2.111 4.903 -3.853; H -3.042 5.047 -4.078; H -2.115 4.095 -3.299; O -0.451 -3.722 0.584; H -0.665 -4.097 -0.284; H 0.539 -3.634 0.593; O 3.449 -3.016 3.119; H 3.055 -2.124 3.283; H 3.087 -3.582 3.817; O 1.511 3.292 1.870; H 1.095 3.849 2.545; H 0.829 2.618 1.644; O -3.237 -0.492 2.630; H -2.963 0.367 2.984; H -2.530 -0.724 1.989; O 2.288 -2.332 -2.135; H 2.968 -1.623 -2.256; H 2.504 -2.761 -1.284; O 4.003 -0.211 -2.445; H 4.131 0.077 -1.509; H 4.891 -0.422 -2.769"}], "run_times": ["a search by a learned potential (OrbMol-v2, with a cheap continuum), with single points by B3LYP-D4 in C-PCM water in PySCF, 3 runs (3 to 15 atoms): 18 to 102 s each on 8 vCPUs (AMD EPYC).", "relaxation of the likeliest forms by B3LYP-D4 in C-PCM water, in PySCF, 2 runs (12 to 17 atoms): 285 to 816 s each on 8 vCPUs (AMD EPYC).", "a search by a learned potential (OrbMol-v2, with a cheap continuum), with single points and forces by B3LYP-D4 in C-PCM water in PySCF (15 atoms): 111 s on 8 vCPUs (AMD EPYC).", "relaxation of the likeliest forms by B3LYP-D4 in C-PCM water, in PySCF, 2 runs (3 to 8 atoms): 17 to 76 s each on 4 vCPUs (AMD EPYC).", "vibrations by B3LYP-D4 in C-PCM water, in PySCF, 3 runs (3 to 12 atoms): 5 to 364 s each on 4 vCPUs (AMD EPYC, Intel Xeon).", "def2-TZVPD single points in PySCF, in four functionals in SMD water, and in ωB97M-V also in C-PCM and a vacuum, 11 runs (3 to 17 atoms): 11 to 724 s each on 4 vCPUs (AMD EPYC).", "a search of outer waters by a learned potential (OrbMol-v2, with a cheap continuum), 8 runs (44 to 53 atoms): 692 to 1,105 s each on 32 vCPUs (AMD EPYC, Intel Xeon).", "relaxation with outer waters by B3LYP-D4 in C-PCM water, in PySCF, 8 runs (44 to 53 atoms): 292 to 1,828 s each on 16 vCPUs (AMD EPYC, Intel Xeon).", "vibrations with outer waters by B3LYP-D4 in C-PCM water, in PySCF, 11 runs (44 to 50 atoms): 1,199 to 3,083 s each on 32 vCPUs (AMD EPYC, Intel Xeon).", "def2-TZVPD single points in PySCF, in three functionals in SMD water, 6 runs (44 to 48 atoms): 649 to 831 s each on 16 vCPUs (AMD EPYC, Intel Xeon).", "a search by a learned potential (OrbMol-v2, with a cheap continuum), with single points by B3LYP-D4 in C-PCM water in PySCF (20 atoms): 191 s on 16 vCPUs (AMD EPYC).", "a search by a learned potential (OrbMol-v2, with a cheap continuum), with single points and forces by B3LYP-D4 in C-PCM water in PySCF, 2 runs (17 to 20 atoms): 274 to 332 s each on 16 vCPUs (Intel Xeon).", "vibrations by B3LYP-D4 in C-PCM water, in PySCF, 2 runs (14 to 17 atoms): 190 to 499 s each on 16 vCPUs (AMD EPYC, Intel Xeon).", "def2-TZVPD single points in PySCF, in three functionals in SMD water, 2 runs (50 to 53 atoms): 696 to 1,350 s each on 32 vCPUs (AMD EPYC)."]}